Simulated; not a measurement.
{"formula": "Ta6Mn5Co", "space_group": "Immm", "property": "Bader charges", "method": {"name": "r²SCAN, with Bader's analysis of the density", "program": "our DFT code", "known_error": "In our tests on over 100 crystals, our DFT code's and VASP's mean charges of an element differed by 0.01 e in the median, and by about 0.3 e at most, in perchlorates, where our DFT code's match a calculation with all the electrons."}, "notes": ["Sites are numbered by element in the order of the structure's list, and are given only where an element's atoms differ by 0.05 e or more.", "A Bader charge is not an oxidation state: in a salt it's usually smaller, and in an alloy it also counts how the atoms share the space.", "Our own script averages the atoms' charges, and gives any maximum of the density on a bond between two like atoms of a non-metal or metalloid to those atoms.", "Electrons between the atoms, as in an electride, count as an atom's unless the density has a maximum there.", "The values leave out spin–orbit coupling.", "The remaining notes are on the crystal's structure and ground state.", "r²SCAN puts the magnetic metals Cr, Fe and Co too low in energy beside many of their compounds, so one that has been made can seem unstable, most of all where that element is among its competing phases.", "r²SCAN can give a metal moments that are too large, or that the real one lacks, and can choose the wrong order."], "caution": "The crystal's structure or ground state is in some doubt; see the notes after the results.", "values": {"mean_charges_e": {"Ta": 0.77, "Mn": -0.76, "Co": -0.82}, "charges_of_unlike_sites_e": {"Mn1": -0.78, "Mn2": -0.72, "Mn3": -0.78}, "mean_basin_volumes_Å3": {"Ta": 14.5, "Mn": 13.8, "Co": 13.7}}, "structure": {"cell": {"a": 4.313, "b": 6.096, "c": 12.937}, "sites": [["Ta", "4g", 0, 0.2485, 0], ["Ta", "8l", 0, 0.2505, 0.3328], ["Mn", "2b", 0, 0.5, 0.5], ["Mn", "4i", 0, 0, 0.1669], ["Mn", "4j", 0.5, 0, 0.3339], ["Co", "2c", 0.5, 0.5, 0]], "relaxed_in": "r²SCAN", "starting_structure": "a calculated one from the Alexandria database"}, "ground_state": {"method": "r²SCAN", "program": "our DFT code", "energy_above_hull_meV_per_atom": 17, "magnetic_order": "ferromagnetic", "kind_of_order_is_decided_in_this_method": false}, "notes_on_the_results": {"notes": ["The remaining notes are on the crystal's structure and ground state.", "The magnetic order is undecided, since the lowest states are too close to rank with confidence."]}, "run_times": {"this_property": ["Our DFT code, r²SCAN single point with Bader charges (12 atoms, 540 k-points, spin-polarised): 65 s on 16 vCPUs (AMD EPYC)."]}}